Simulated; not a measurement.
{"formula": "BiSCl", "space_group": "Pnma", "property": "band gap", "method": {"name": "HSE06, without phonons or spin–orbit coupling, but for the values that name the coupling", "program": "dft", "known_error": "In our tests on 56 compounds of Tl, Pb or Bi, HSE06 without spin–orbit coupling missed the measured gap by 0.5 eV on average, and was usually too wide."}, "notes": ["HSE06's band edges were sought on its k-mesh, at points where the ground state's bands lie at or near their edges, and where its own levels pointed to a narrower gap. So a place that symmetry doesn't fix is usually taken from those bands, and is only rough.", "The change that spin–orbit coupling makes to the gap is from HSE06 made self-consistent with it.", "In our tests on 16 gaps under 4 eV, HSE06 with the coupling was 0.2 eV narrower than measured on average, and it can be 1 eV narrower in an ionic crystal.", "Coordinates of k are in the reciprocal axes of the conventional cell."], "values": {"band_gap_eV": 2.56, "gap_type": "indirect", "valence_top_at": "near k = (0, 0.19, 0)", "conduction_bottom_at": "Γ", "least_direct_gap_eV": 2.65, "least_direct_gap_at": "Γ", "band_gap_with_spin_orbit_eV": 1.89, "least_direct_gap_with_spin_orbit_eV": 1.98}, "measured": ["The measured band gap is 1.89 eV, at an unstated temperature, taken here to be of the form with space group Pnma (quoted by Shi et al., Physical Review B, 2016).", "A measured gap includes the effects of vibrations and of spin–orbit coupling, which usually narrow it, and an optical one is lower again by the exciton's binding. Where the gap is indirect, a value that isn't said to be direct or indirect may be the lowest direct gap.", "Measured: band gap 1.89 eV (experimental value quoted from Springer Materials).", "Measured: band gap 1.89 eV (SbSI type).", "Measured: band gap 1.9 eV (powder)."], "structure": {"cell": {"a": 7.815, "b": 3.99, "c": 9.898}, "sites": [["Bi", "4c", 0.1394, 0.25, 0.1342], ["S", "4c", 0.3225, 0.25, 0.451], ["Cl", "4c", 0.0175, 0.25, 0.6909]], "relaxed_in": "r²SCAN+rVV10", "starting_structure": "a measured one from the Crystallography Open Database"}, "ground_state": {"method": "r²SCAN+rVV10", "program": "dft", "energy_above_hull_meV_per_atom": 0, "band_gap_eV": 2.13, "band_gap_with_spin_orbit_eV": 1.49, "magnetic_order": "none"}, "run_times": {"this_property": ["HSE06 single point with band energies, 2 runs (12 atoms): 15 s (20 k-points, bands at 1 k-point) and 17 s (32 k-points, bands at 2 k-points) on 16 vCPUs (AMD EPYC).", "HSE06+SOC single point with band energies (12 atoms, 20 k-points, bands at 1 k-point): 3.0 min on 16 vCPUs (Intel Xeon).", "Together these used 56 vCPU-minutes."]}}